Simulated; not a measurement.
{"formula": "Hf2SbTe2", "space_group": "R-3m", "property": "relaxed structure and formation energy", "method": {"name": "r²SCAN+rVV10", "program": "dft", "known_error": "On layered crystals in our tests, it missed measured formation enthalpies by 0.08 eV per atom and volumes by 1.9% on average. Its competing phases and elements may have used any of our builds. Put on one zero, their energies agreed within 0.13 meV per atom in nine of ten, but about one magnetic run in fifty ended in another state."}, "notes": ["A learned potential took the relaxation's first steps, and DFT finished it. No distortion of lower symmetry was looked for, except any that an order of spins or orbitals brings, so the crystal may be unstable against one.", "The values with spin–orbit coupling rest on a further run, with no atom moved. All the others leave it out.", "The hull is built from a list of measured and predicted phases of these elements, in the same method. Most of those were relaxed by a learned potential and then loosely by DFT, which in a few left the potential's cell as it was.", "In our tests the cohesive energies of 22 transition metals missed by 0.4 eV per atom on average, and a compound carries its elements' errors in proportion.", "The states at the Fermi level are averaged over about 0.1 eV.", "The formation energy is relative to hcp Hf, rhombohedral Sb and trigonal Te.", "Our list of phases has no other structure of this formula, so none was compared."], "structure": {"cell": {"a": 4.01, "c": 30.293}, "sites": [["Hf", "6c", 0, 0, 0.3897], ["Sb", "3a", 0, 0, 0], ["Te", "6c", 0, 0, 0.2203]], "relaxed_in": "r²SCAN+rVV10", "before_relaxation": {"source": "a calculated one from the Alexandria database", "space_group": "R-3m", "cell": {"a": 4.018, "c": 31.264}, "sites": [["Hf", "6c", 0, 0, 0.3887], ["Sb", "3a", 0, 0, 0], ["Te", "6c", 0, 0, 0.2223]]}}, "values": {"formation_energy_eV_per_atom": -0.781, "energy_above_hull_meV_per_atom": 68, "cohesive_energy_eV_per_atom": 5.02, "band_gap_eV": 0.0, "states_at_fermi_level_per_eV_per_atom": 0.34, "unenhanced_sommerfeld_coefficient_mJ_per_K2_per_mol_of_atoms": 0.79, "density_g_per_cm3": 8.67, "volume_Å3_per_atom": 28.12, "magnetic_order": "none", "formation_energy_with_spin_orbit_eV_per_atom": -0.778, "band_gap_with_spin_orbit_eV": 0.0, "states_at_fermi_level_with_spin_orbit_per_eV_per_atom": 0.35, "dimensions_of_bonding": 2, "is_polar": false, "nearest_neighbours_Å": {"Hf–Sb": 2.88, "Hf–Te": 2.88}, "neighbours": {"Hf": "3 Sb at 2.88 Å and 3 Te at 2.88 Å", "Sb": "6 Hf at 2.88 Å [octahedron]", "Te": "3 Hf at 2.88 Å"}, "lowest_mixture_of_other_formulas": [{"formula": "HfTe2", "space_group": "P-3m1", "share_of_atoms": 0.6, "formation_energy_eV_per_atom": -0.981, "structure_is_from": "the Materials Project"}, {"formula": "HfSb", "space_group": "Cmcm", "share_of_atoms": 0.4, "formation_energy_eV_per_atom": -0.651, "structure_is_from": "the Materials Project"}], "energy_above_that_mixture_meV_per_atom": 68}, "notes_on_the_results": {"notes": ["Through its 3 Te, Hf shares corners with 6 Hf (Hf–Te–Hf 88°). That count leaves out Sb.", "The strongest bonds, judged by their lengths, form layers, and the shortest contact between those is Te–Te at 3.99 Å.", "No lower state came from starting with parallel spins."]}, "run_times": {"relaxation_and_ground_state": ["The learned potential PET-MAD, first guess at the structure, which DFT may not use (5 atoms): 11 s on 4 vCPUs (AMD EPYC).", "r²SCAN+rVV10 single point, 4 runs (5 atoms): from 12 s (338 k-points, light settings) to 19 s (338 k-points, spin-polarised, light settings) on 4 vCPUs (Intel Xeon), summing to 64 s.", "r²SCAN+rVV10 relaxation, 2 runs (5 atoms): 9 s (338 k-points, 7 steps) and 14 s (722 k-points, 5 steps) on 16 vCPUs (Intel Xeon).", "r²SCAN+rVV10 single point with band energies (5 atoms, 392 k-points, bands at 208 k-points): 11 s on 16 vCPUs (Intel Xeon).", "r²SCAN+rVV10 single point with density of states (5 atoms, 147 k-points, 1,176-point k-mesh for the density of states): 20 s on 4 vCPUs (Intel Xeon).", "r²SCAN+rVV10+SOC single point with density of states (5 atoms, 147 k-points, 1,176-point k-mesh for the density of states): 20 s on 16 vCPUs (Intel Xeon).", "Together these used 21 vCPU-minutes."]}}